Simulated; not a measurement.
{"formula": "Hf2AuZn6", "space_group": "P-3m1", "property": "relaxed structure and formation energy", "method": {"name": "r²SCAN", "program": "dft", "known_error": "On alloys and other crystals with few anions or none in our tests, it missed measured formation enthalpies by 0.05 eV per atom and volumes by 1.5% on average. Its competing phases and elements may have used any of our builds. Put on one zero, their energies agreed within 0.13 meV per atom in nine of ten, but about one magnetic run in fifty ended in another state."}, "notes": ["A learned potential took the relaxation's first steps, and DFT finished it. No distortion of lower symmetry was looked for, except any that an order of spins or orbitals brings, so the crystal may be unstable against one.", "The values with spin–orbit coupling rest on a further run, with no atom moved. All the others leave it out.", "The hull is built from a list of measured and predicted phases of these elements, in the same method. Most of those were relaxed by a learned potential and then loosely by DFT, which in a few left the potential's cell as it was.", "In our tests the cohesive energies of 22 transition metals missed by 0.4 eV per atom on average, and a compound carries its elements' errors in proportion.", "The states at the Fermi level are averaged over about 0.1 eV.", "The formation energy is relative to hcp Hf, fcc Au and hcp Zn.", "Our list of phases has no other structure of this formula, so none was compared."], "structure": {"cell": {"a": 5.39, "c": 5.752}, "sites": [["Hf", "2d", "1/3", "2/3", 0.1187], ["Au", "1a", 0, 0, 0], ["Zn", "6i", 0.1788, 0.8212, 0.6654]], "relaxed_in": "r²SCAN", "before_relaxation": {"source": "a calculated one from the Alexandria database", "space_group": "P-3m1", "cell": {"a": 5.441, "c": 5.837}, "sites": [["Hf", "2d", "1/3", "2/3", 0.1173], ["Au", "1a", 0, 0, 0], ["Zn", "6i", 0.1785, 0.8215, 0.666]]}}, "values": {"formation_energy_eV_per_atom": -0.2, "energy_above_hull_meV_per_atom": 84, "cohesive_energy_eV_per_atom": 2.98, "band_gap_eV": 0.0, "states_at_fermi_level_per_eV_per_atom": 0.54, "unenhanced_sommerfeld_coefficient_mJ_per_K2_per_mol_of_atoms": 1.28, "density_g_per_cm3": 10.86, "volume_Å3_per_atom": 16.08, "magnetic_order": "none", "formation_energy_with_spin_orbit_eV_per_atom": -0.207, "band_gap_with_spin_orbit_eV": 0.0, "states_at_fermi_level_with_spin_orbit_per_eV_per_atom": 0.55, "dimensions_of_bonding": 3, "is_polar": false, "nearest_neighbours_Å": {"Zn–Zn": 2.5, "Au–Zn": 2.55, "Hf–Zn": 2.97}, "neighbours": {"Hf": "12 Zn (6 at 2.97, 3 at 2.98 and 3 at 3.46 Å), 3 Au at 3.19 Å and 3 Hf at 3.40 Å", "Au": "6 Zn at 2.55 Å and 6 Hf at 3.19 Å [icosahedron]", "Zn": "6 Zn (2 at 2.50, 2 at 2.53 and 2 at 2.89 Å), 1 Au at 2.55 Å and 4 Hf (2 at 2.97, 1 at 2.98 and 1 at 3.46 Å)"}, "lowest_mixture_of_other_formulas": [{"formula": "Hf6Zn23", "space_group": "Fm-3m", "share_of_atoms": 0.379, "formation_energy_eV_per_atom": -0.219, "structure_is_from": "Alexandria"}, {"formula": "HfAuZn", "space_group": "P-62m", "share_of_atoms": 0.333, "formation_energy_eV_per_atom": -0.469, "structure_is_from": "OQMD"}, {"formula": "Hf5Zn39", "space_group": "C2/m", "share_of_atoms": 0.288, "formation_energy_eV_per_atom": -0.155, "structure_is_by_analogy": true}], "energy_above_that_mixture_meV_per_atom": 84}, "notes_on_the_results": {"notes": ["No lower state came from starting with parallel or opposed spins."]}, "run_times": {"relaxation_and_ground_state": ["The learned potential PET-MAD, first guess at the structure, which DFT may not use (9 atoms): 15 s on 4 vCPUs (Intel Xeon).", "r²SCAN single point, 7 runs (9 atoms): from 12 s (288 k-points, light settings) to 31 s (288 k-points, spin-polarised, light settings) on 4 vCPUs (Intel Xeon), summing to 2.6 min.", "r²SCAN single point, 4 runs (18 atoms, 144 k-points, spin-polarised, light settings): 7 to 41 s each on 16 vCPUs, summing to 74 s.", "r²SCAN relaxation (9 atoms, 336 k-points, 6 steps): 7 s on 16 vCPUs (AMD EPYC).", "r²SCAN single point with band energies (9 atoms, 448 k-points, bands at 162 k-points): 7 s on 16 vCPUs (AMD EPYC).", "r²SCAN single point with density of states (9 atoms, 135 k-points, 1,080-point k-mesh for the density of states): 27 s on 4 vCPUs (Intel Xeon).", "r²SCAN+SOC single point with density of states (9 atoms, 135 k-points, 1,080-point k-mesh for the density of states): 21 s on 16 vCPUs (Intel Xeon).", "Together these used 42 vCPU-minutes."]}}